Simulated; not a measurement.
{"formula": "TlBr", "space_group": "Pm-3m", "property": "the elastic constants, and the bulk, shear and Young's moduli, in a hybrid", "method": {"name": "small strains in a hybrid, starting from the crystal as relaxed in PBE0", "program": "dft", "run_in": "PBE0", "as_run": ["The DFT code strained the relaxed crystal in PBE0. Its stresses are corrected for a coarse k-mesh by runs of r²SCAN."], "in_general": "The crystal is strained slightly along each independent direction, in the hybrid that relaxed it and its own magnetic order. Each cell's atoms are relaxed on a coarse k-mesh, and r²SCAN's change of stress on a fine one corrects for that, except in a magnetic or correlated insulator, or where a strain nearly closes r²SCAN's gap. The moduli are Hill's means at 0 K. The DFT code relaxes the crystal and each strained cell's atoms, and gives the stresses. Our own scripts combine them and fit the constants."}, "notes": ["The DFT code strained the relaxed crystal in PBE0. Its stresses are corrected for a coarse k-mesh by runs of r²SCAN."], "values": {"bulk_modulus_in_GPa": 21, "shear_modulus_in_GPa": 8, "Young's_modulus_in_GPa": 22}, "structure": {"cell": {"a": 4.027}, "sites": [["Tl", "1a", 0, 0, 0], ["Br", "1b", 0.5, 0.5, 0.5]], "relaxed_in": "PBE0", "starting_structure": "a measured one from the Crystallography Open Database"}, "notes_on_the_results": {"notes": ["Elastic constants in GPa (atoms relaxed under strains of about 1%): C₁₁ = 38.2, C₁₂ = 12.5, C₄₄ = 6.3.", "A polycrystal, by Hill's mean: bulk modulus 21.0 GPa, shear modulus 8.4 GPa, Young's modulus 22.2 GPa, Poisson's ratio 0.32.", "Held at the hybrid's lattice and not its own, and with its atoms relaxed, r²SCAN gives a bulk modulus of 21.9 GPa and a shear modulus of 9.1 GPa."]}, "run_times": {"this_calculation": ["r²SCAN relaxation in a fixed cell for the elastic constants, 3 runs (2 atoms, 7×7×7 k-mesh, 1 step): 3 to 5 s each on 4 vCPUs (Intel Xeon), summing to 13 s.", "PBE0 relaxation in a fixed cell for the elastic constants, 2 runs (2 atoms, 5×5×5 k-mesh, 1 step): 8 s each on 16 vCPUs (AMD EPYC).", "r²SCAN single point for the elastic constants, 4 runs (2 atoms): from 1 s (5×5×5 k-mesh) to 2 s (7×7×7 k-mesh) on 4 vCPUs (AMD EPYC), summing to 6 s.", "Together these used 5.5 vCPU-minutes."]}}